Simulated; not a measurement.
{"material": "amorphous Al₀.₈Sc₀.₂O₁.₅ on 4H-SiC", "family": "amorphous insulators on GaN and silicon carbide", "design": {"channel": "4H-SiC", "host": "Al", "guest": "Sc", "share": 0.2, "nitrogen": 0}, "what": "one cell of amorphous Al₀.₈Sc₀.₂O₁.₅", "formula": "Al40Sc10O75", "method": "Quenched from the melt with the learned potential PET-MAD, which also gave the vibrations, and relaxed with its cell in r²SCAN (our DFT code). The gap with vibrations is from one snapshot, so its difference from the gap at rest is noisy. A gap is at Γ. It passes over one filled level for every 20 anions, and up to as many empty ones that are spread over fewer than ten atoms. The number of empty levels that are passed over is 1 in r²SCAN, 0 in HSE06, and in dielectric-dependent PBE0 0 at rest and 0 in the snapshot. So those four gaps may not all end on the same level. With no empty level passed over in each, and the same filled ones, the gaps would be 4.29, 5.57, 7.07 and 6.66 eV. Our DFT code is version 0.2.0, and VASP is version 6.6.1, in our patched build r10. PET-MAD gives forces in two ways, as the gradient of its energy and by a quicker direct prediction, which needn't agree with it. This cell was quenched with the gradient, and the glasses in the method's own check against measurements with the direct forces. The optical permittivity is from r²SCAN in VASP.", "check_against_measurements": {"summary": "Barriers for holes were compared with 18 photoemission values from three groups, mostly of simple oxides on GaN. A change of insulator within one group's values was 0.63 eV off, against 1.03 eV for predicting no change, but among the metal oxides alone it was hardly better than predicting no change. Barriers for electrons failed the same check (1.6 eV off, no better than no change), and oxynitrides, the interface's own dipole and the other properties are unchecked.", "properties": {"barrier for holes": {"bar": "missed, with an error in a change of 0.63 eV, where 0.5 was allowed and predicting no change gives 1.03", "least_change_taken_as_resolved": "0.65 eV"}}, "failed": {"barrier for electrons": "an error in a change of 1.63 eV, against a bar of 0.50 and 1.60 for predicting no change"}}, "known_limit": "Against 12 measured cases on GaN and SiC, ten of this method's conduction edges were within about 0.8 eV, as often high as low. MgO's was about 3 eV too low, and that of an oxide of Al and Ti 1.5 eV too high. So a change in the barrier for electrons between insulators was no better than predicting none.", "caveats": ["By our own rule, a cell is partly crystallised if its cations' strongest Bragg peak is over half a perfect crystal's. Glassy ones have 0.15 to 0.4 of it, and some lie between.", "The hybrid's gaps of these glasses can miss those of real films by about 2 eV either way. Silica's is 9.9 eV against a measured 8.9 (Afanas'ev and Stesmans, 2000), and MgO's barriers on GaN are 2.3 eV for holes and 0.1 for electrons, against a measured 1.2 and 2.8 (Supardan and colleagues, 2019)."], "quench_ps": 13.8, "partly_crystallised": false, "density_g_cm3": 3.215, "optical_permittivity_zz": 3.079, "gap_ev": {"r2scan": 4.65, "hse06": 5.565, "dielectric_dependent_pbe0": 7.073, "dielectric_dependent_pbe0_with_vibrations": 6.665}, "cations": {"Al": {"anions_around": 4.575, "median_bond_angstrom": 1.809}, "Sc": {"anions_around": 6.0, "median_bond_angstrom": 2.133}}, "largest_force_left_ev_angstrom": 0.06, "structure_from_learned_potential": {"lattice_angstrom": [[11.232, 0.0, 0.0], [0.0, 11.232, 0.0], [0.0, 0.0, 11.232]], "sites_fractional": [["O", 0.4565, 0.4784, 0.3206], ["O", 0.8482, 0.6055, 0.3999], ["O", 0.2701, 0.4008, 0.4119], ["O", 0.5609, 0.3944, 0.8495], ["Al", 0.5649, 0.6262, 0.6039], ["O", 0.3118, 0.3462, 0.1821], ["Al", 0.0862, 0.4179, 0.6223], ["O", 0.0727, 0.5098, 0.4849], ["Al", 0.0628, 0.7488, 0.8815], ["O", 0.0972, 0.3256, 0.77], ["O", 0.961, 0.4058, 0.2945], ["O", 0.574, 0.7713, 0.6726], ["Al", 0.3286, 0.7882, 0.3008], ["O", 0.905, 0.8132, 0.2109], ["Al", 0.9768, 0.8701, 0.0803], ["O", 0.9021, 0.1905, 0.1888], ["Al", 0.6958, 0.3188, 0.4907], ["Al", 0.2171, 0.395, 0.0685], ["Al", 0.2606, 0.3478, 0.7855], ["Al", 0.2336, 0.8676, 0.5546], ["Sc", 0.4815, 0.8578, 0.0902], ["Sc", 0.3574, 0.1713, 0.193], ["Al", 0.9127, 0.7399, 0.3478], ["Al", 0.9289, 0.4702, 0.4258], ["O", 0.5274, 0.3248, 0.5124], ["Al", 0.2017, 0.09, 0.9], ["Sc", 0.026, 0.1306, 0.6352], ["O", 0.0634, 0.6784, 0.3051], ["Al", 0.2057, 0.2517, 0.4102], ["O", 0.898, 0.4206, 0.032], ["O", 0.1125, 0.2675, 0.5422], ["Al", 0.8154, 0.1266, 0.3351], ["O", 0.6035, 0.6656, 0.4555], ["O", 0.9841, 0.8888, 0.9188], ["Sc", 0.3004, 0.6254, 0.691], ["O", 0.9761, 0.8328, 0.4549], ["Al", 0.5474, 0.7351, 0.8565], ["Al", 0.5562, 0.3828, 0.6911], ["O", 0.896, 0.1898, 0.75], ["O", 0.46, 0.6181, 0.7912], ["O", 0.8956, 0.9753, 0.6909], ["O", 0.6905, 0.2937, 0.6575], ["Al", 0.3112, 0.8474, 0.8344], ["Al", 0.6511, 0.6492, 0.0816], ["O", 0.7163, 0.0429, 0.2412], ["O", 0.1105, 0.9693, 0.5667], ["O", 0.8278, 0.4083, 0.8243], ["O", 0.0629, 0.7351, 0.0472], ["O", 0.2885, 0.417, 0.9293], ["O", 0.6518, 0.9773, 0.6716], ["O", 0.0414, 0.7662, 0.7122], ["Al", 0.0741, 0.1498, 0.1413], ["Sc", 0.5047, 0.1341, 0.4466], ["O", 0.7344, 0.8194, 0.3475], ["O", 0.4522, 0.0859, 0.6249], ["O", 0.7141, 0.5958, 0.9547], ["O", 0.6636, 0.5728, 0.2119], ["O", 0.3434, 0.8743, 0.6742], ["O", 0.086, 0.3102, 0.0874], ["Sc", 0.718, 0.1276, 0.7401], ["O", 0.22, 0.4758, 0.6862], ["Al", 0.9694, 0.8637, 0.6093], ["Al", 0.8288, 0.1214, 0.0513], ["Sc", 0.5764, 0.3911, 0.2307], ["O", 0.6794, 0.8039, 0.1023], ["Al", 0.9484, 0.3512, 0.1585], ["O", 0.0782, 0.973, 0.1604], ["O", 0.969, 0.14, 0.9796], ["Al", 0.7219, 0.843, 0.707], ["O", 0.6605, 0.5095, 0.6495], ["O", 0.3707, 0.9869, 0.1641], ["O", 0.2395, 0.9409, 0.9369], ["O", 0.4706, 0.1887, 0.0544], ["O", 0.2834, 0.6356, 0.3365], ["O", 0.5084, 0.6748, 0.0146], ["O", 0.2082, 0.5347, 0.1449], ["Sc", 0.4592, 0.5059, 0.9405], ["O", 0.1401, 0.1615, 0.2917], ["Al", 0.3049, 0.4824, 0.2722], ["Al", 0.5023, 0.932, 0.6271], ["Al", 0.5851, 0.8105, 0.389], ["Al", 0.153, 0.6328, 0.4299], ["O", 0.2967, 0.1853, 0.8255], ["O", 0.2511, 0.8852, 0.398], ["O", 0.8371, 0.9618, 0.0788], ["Al", 0.803, 0.4213, 0.6709], ["Al", 0.7637, 0.8894, 0.2105], ["O", 0.5659, 0.1711, 0.8312], ["Al", 0.4185, 0.4316, 0.4683], ["O", 0.4299, 0.5489, 0.5728], ["O", 0.6905, 0.8161, 0.8603], ["Al", 0.4326, 0.177, 0.7481], ["O", 0.9459, 0.5075, 0.6614], ["O", 0.7817, 0.0436, 0.8924], ["O", 0.4028, 0.3277, 0.7027], ["Al", 0.2314, 0.9514, 0.0999], ["Al", 0.57, 0.2754, 0.9627], ["O", 0.7059, 0.1748, 0.4361], ["Al", 0.8437, 0.5244, 0.9299], ["O", 0.9474, 0.6304, 0.868], ["O", 0.6888, 0.4218, 0.3719], ["Sc", 0.9615, 0.3006, 0.8792], ["O", 0.342, 0.1707, 0.3971], ["O", 0.5205, 0.9277, 0.4702], ["Sc", 0.0741, 0.9804, 0.3741], ["O", 0.6992, 0.213, 0.0529], ["Al", 0.6976, 0.5781, 0.3617], ["O", 0.4818, 0.7944, 0.27], ["O", 0.2087, 0.1207, 0.057], ["O", 0.4527, 0.8553, 0.8935], ["Al", 0.5954, 0.1198, 0.1391], ["O", 0.9379, 0.0771, 0.4161], ["O", 0.0902, 0.0702, 0.7934], ["Al", 0.9415, 0.026, 0.8433], ["Al", 0.1452, 0.6774, 0.166], ["O", 0.5339, 0.1988, 0.2666], ["O", 0.2116, 0.7105, 0.5543], ["O", 0.2563, 0.7954, 0.1585], ["Al", 0.7135, 0.9201, 0.9757], ["O", 0.8294, 0.7501, 0.6448], ["O", 0.2221, 0.7194, 0.8399], ["O", 0.544, 0.4103, 0.0624], ["O", 0.592, 0.9906, 0.0477], ["O", 0.8477, 0.3728, 0.5233], ["Al", 0.9333, 0.6524, 0.7125]]}, "structure_after_r2scan": {"lattice_angstrom": [[11.326, -0.006, 0.125], [-0.006, 11.216, 0.095], [0.125, 0.095, 11.098]], "sites_fractional": [["O", 0.4585, 0.4725, 0.3175], ["O", 0.8494, 0.6073, 0.3992], ["O", 0.2707, 0.403, 0.4147], ["O", 0.557, 0.3996, 0.8488], ["Al", 0.5665, 0.6302, 0.6067], ["O", 0.3068, 0.3412, 0.1852], ["Al", 0.0842, 0.4174, 0.6281], ["O", 0.0718, 0.5108, 0.4885], ["Al", 0.0628, 0.7433, 0.8797], ["O", 0.095, 0.3326, 0.7794], ["O", 0.9713, 0.4162, 0.2944], ["O", 0.5764, 0.7771, 0.672], ["Al", 0.3275, 0.7887, 0.2969], ["O", 0.8995, 0.8022, 0.2093], ["Al", 0.9772, 0.8642, 0.0798], ["O", 0.9119, 0.1951, 0.2028], ["Al", 0.6955, 0.3172, 0.4909], ["Al", 0.2196, 0.3935, 0.0674], ["Al", 0.2587, 0.3485, 0.7856], ["Al", 0.2352, 0.8654, 0.5534], ["Sc", 0.4812, 0.8607, 0.0863], ["Sc", 0.3582, 0.1684, 0.1977], ["Al", 0.9291, 0.7328, 0.3451], ["Al", 0.9304, 0.4715, 0.4293], ["O", 0.5272, 0.3216, 0.508], ["Al", 0.191, 0.089, 0.8938], ["Sc", 0.0117, 0.1272, 0.6207], ["O", 0.0736, 0.6759, 0.3041], ["Al", 0.205, 0.2541, 0.4121], ["O", 0.8962, 0.4149, 0.0347], ["O", 0.1086, 0.2687, 0.5444], ["Al", 0.8229, 0.1266, 0.3456], ["O", 0.6021, 0.6684, 0.4534], ["O", 0.9859, 0.8839, 0.9165], ["Sc", 0.3017, 0.6242, 0.6912], ["O", 0.9781, 0.8336, 0.4497], ["Al", 0.5487, 0.7431, 0.8474], ["Al", 0.5523, 0.3887, 0.6895], ["O", 0.8897, 0.1911, 0.738], ["O", 0.462, 0.623, 0.788], ["O", 0.8892, 0.9615, 0.6924], ["O", 0.6839, 0.297, 0.6576], ["Al", 0.3103, 0.846, 0.8336], ["Al", 0.6506, 0.6518, 0.0789], ["O", 0.738, 0.0562, 0.2291], ["O", 0.1099, 0.9635, 0.5679], ["O", 0.8202, 0.4024, 0.8278], ["O", 0.0645, 0.7304, 0.047], ["O", 0.292, 0.4184, 0.9272], ["O", 0.6532, 0.9828, 0.6651], ["O", 0.0422, 0.7577, 0.7097], ["Al", 0.0743, 0.1509, 0.1427], ["Sc", 0.5009, 0.1348, 0.4514], ["O", 0.723, 0.8408, 0.351], ["O", 0.4515, 0.0845, 0.6326], ["O", 0.7153, 0.5939, 0.9542], ["O", 0.6648, 0.575, 0.2118], ["O", 0.3425, 0.8704, 0.672], ["O", 0.0888, 0.3102, 0.0883], ["Sc", 0.7113, 0.1306, 0.7417], ["O", 0.2207, 0.475, 0.6819], ["Al", 0.9721, 0.8572, 0.6071], ["Al", 0.8268, 0.1199, 0.0803], ["Sc", 0.5851, 0.3921, 0.2307], ["O", 0.6789, 0.8048, 0.1014], ["Al", 0.9546, 0.3544, 0.1619], ["O", 0.0757, 0.9679, 0.1646], ["O", 0.9595, 0.1382, 0.9878], ["Al", 0.7374, 0.8569, 0.7046], ["O", 0.6619, 0.5123, 0.648], ["O", 0.3665, 0.9874, 0.1589], ["O", 0.2334, 0.9404, 0.9313], ["O", 0.4717, 0.1934, 0.057], ["O", 0.2897, 0.6337, 0.333], ["O", 0.51, 0.6797, 0.0122], ["O", 0.218, 0.5347, 0.1401], ["Sc", 0.4583, 0.5119, 0.942], ["O", 0.1417, 0.1575, 0.2947], ["Al", 0.3099, 0.4798, 0.2695], ["Al", 0.5045, 0.9314, 0.63], ["Al", 0.5781, 0.8151, 0.3887], ["Al", 0.1612, 0.6256, 0.4297], ["O", 0.2898, 0.186, 0.8237], ["O", 0.2486, 0.8858, 0.3939], ["O", 0.8401, 0.9556, 0.0741], ["Al", 0.7992, 0.4189, 0.6722], ["Al", 0.7645, 0.8883, 0.2091], ["O", 0.5614, 0.1747, 0.8354], ["Al", 0.4191, 0.4293, 0.4691], ["O", 0.4363, 0.5441, 0.5755], ["O", 0.6909, 0.8198, 0.8573], ["Al", 0.4299, 0.1785, 0.7529], ["O", 0.9417, 0.5033, 0.6631], ["O", 0.779, 0.0395, 0.8848], ["O", 0.4027, 0.3287, 0.7021], ["Al", 0.229, 0.9523, 0.096], ["Al", 0.5698, 0.2822, 0.9629], ["O", 0.7068, 0.1727, 0.4386], ["Al", 0.8416, 0.5182, 0.9321], ["O", 0.9476, 0.6243, 0.8706], ["O", 0.6921, 0.424, 0.3727], ["Sc", 0.9533, 0.2924, 0.8778], ["O", 0.3389, 0.1719, 0.4015], ["O", 0.5098, 0.9299, 0.4705], ["Sc", 0.0805, 0.9823, 0.3745], ["O", 0.7013, 0.2179, 0.0542], ["Al", 0.6995, 0.5811, 0.3625], ["O", 0.4792, 0.7973, 0.2679], ["O", 0.203, 0.1172, 0.0533], ["O", 0.4512, 0.8602, 0.889], ["Al", 0.5947, 0.124, 0.1368], ["O", 0.9422, 0.0805, 0.4341], ["O", 0.078, 0.0755, 0.7908], ["Al", 0.9358, 0.0207, 0.8448], ["Al", 0.1524, 0.675, 0.161], ["O", 0.5335, 0.1901, 0.2697], ["O", 0.2172, 0.7076, 0.551], ["O", 0.2585, 0.7952, 0.1529], ["Al", 0.7153, 0.9203, 0.9747], ["O", 0.8308, 0.7466, 0.6434], ["O", 0.2223, 0.7169, 0.8403], ["O", 0.5416, 0.4154, 0.0646], ["O", 0.5951, 0.9932, 0.0516], ["O", 0.8466, 0.37, 0.5228], ["Al", 0.9299, 0.6481, 0.714]]}, "run_times": ["r²SCAN and HSE06 on the channel's crystal in our DFT code (8 atoms): 8 s on 16 vCPUs (Intel Xeon).", "melt and quench of the insulator on the channel with PET-MAD, 10 runs (290 atoms): 702 to 3,995 s each on 16 vCPUs (AMD EPYC, Intel Xeon).", "r²SCAN relaxation of the stack in our DFT code, 10 runs (386 atoms): 147 to 350 s each on 16 vCPUs (AMD EPYC, Intel Xeon).", "melt, quench and vibrations of the glass with PET-MAD, on its energy's gradient, 6 runs (125 atoms): 2,497 to 2,616 s each on 4 vCPUs (Intel Xeon).", "r²SCAN relaxation of the glass in our DFT code, 6 runs (125 atoms): 159 to 371 s each on 16 vCPUs (Intel Xeon).", "levels of the glass in our DFT code, once with HSE06 and twice with dielectric-dependent PBE0, 6 runs (125 atoms): 276 to 1,041 s each on 16 vCPUs (Intel Xeon)."]}